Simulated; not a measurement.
{"formula": "La3CuSiS7", "space_group": "P6_3", "property": "point defect", "of": {"defect": "Al on Si's site"}, "method": {"name": "r²SCAN supercell at one k-point, searched from several starting structures in PBEsol, corrected for its size, and set against HSE06's band edges", "program": "VASP 6.6.1, with our DFT code for the band edges and the permittivity, and pydefect 0.10.1 for the correction", "known_error": "Twenty-four acceptors' levels were 0.26 eV from measured ones on average, and mostly too deep, and localised holes were up to 0.8 eV too deep; formation energies were 0.5 eV off for Schottky and Frenkel pairs, nearly all in halides, and a like calculation of neutral oxygen vacancies was 0.8 eV off."}, "notes": ["Charges from +1 to −1 were calculated, in a supercell of 48 atoms whose images lie 10.4 Å apart. There, at one mean-value k-point, away from Γ, VASP relaxed ten defect structures with PBEsol, and then, with r²SCAN, the best at each charge that the defect held. A relaxation stops, often at its first step in the second functional, once it is predicted to gain under 4 meV more in the first or 8 meV in the second, and that gain is counted. One that runs out of steps may have up to 50 meV left. The size correction (after Kumagai and Oba) uses a static permittivity of 14.1 to 15.8 by axis.", "The remaining notes are on the crystal's structure and ground state.", "r²SCAN puts Cu's and Ag's filled d levels too high, so such a compound's gap is typically 0.6 to 1.1 eV too narrow, and can close."], "caution": "Some of these results are doubtful; see the notes after them.", "values": {"host_band_gap_eV": 2.67, "stable_charges": [0, -1], "further_charges_may_be_stable": true, "transition_levels": [{"charges": "0/-1", "above_valence_band_eV": 0.45, "below_conduction_band_eV": 2.22, "kind": "hole localised at the defect"}], "formation_energy_with_fermi_level_at_valence_band_top_eV": {"+1": 0.69, "0": 0.34, "-1": 0.79}, "formation_energy_with_fermi_level_in_mid_gap_eV": -0.55, "growth_for_these_energies": {"favours_the_defect": "most", "chemical_potentials_from_elements_at_0_K_eV": {"Al": -3.02, "Si": -2.85}, "in_equilibrium_with": ["solid LaCuS₂ from our own calculations", "solid LaS₂ from the Materials Project", "solid Cu₃AlS₄ from our own calculations", "solid La₉Al₅S₂₁ from the Materials Project"]}, "unpaired_electrons": {"0": 1, "-1": 0}}, "structure": {"cell": {"a": 10.358, "c": 5.851}, "sites": [["La", "6c", 0.1233, 0.3568, 0], ["Cu", "2a", 0, 0, 0.0223], ["Si", "2b", "1/3", "2/3", 0.4138], ["S", "2b", "1/3", "2/3", 0.7732], ["S", "6c", 0.0843, 0.2466, 0.5135], ["S", "6c", 0.1161, 0.5899, 0.2752]], "relaxed_in": "r²SCAN", "starting_structure": "a calculated one from the Materials Project"}, "ground_state": {"method": "r²SCAN", "program": "our DFT code", "energy_above_hull_meV_per_atom": 0, "magnetic_order": "none"}, "notes_on_the_results": {"notes": ["Aligned by the mean electrostatic potential, HSE06's valence-band top lies 0.49 eV below r²SCAN's, and its conduction-band bottom 0.14 eV above r²SCAN's, whose gap is 2.04 eV with the supercell's settings. Unless it is said below, a deep level stays put while those edges move, so its depth changes by that edge's shift.", "At the level (0/−1) the hole is localised on a single Cu (one with 3 S neighbours). Its energy is taken from the orbital that it empties, in the distorted cell with that orbital filled, since r²SCAN would spread it out, and moves with the valence-band top from r²SCAN to HSE06. In our tests holes that spread this far over their neighbours came out 0.2 to 0.3 eV too deep in a cell of the usual size. It isn't known whether the defect can turn positive, since no starting structure put a second hole into the first one's distortion.", "At a charge of −1, it has 4 S at 2.20 to 2.26 Å, where Si had 4 S at 2.10 to 2.14 Å. At a charge of 0 the defect has the localised hole. 45% of its orbital is on one Cu, with 25% in all on three S nearby. The Cu's 3 bonds to S, of 2.25 Å, shorten by between 0.00 and 0.04 Å.", "At a charge of +1 it or the atoms near it can rearrange, but the best such structure that was found misses being stable by 0.35 eV where it comes nearest: it has 4 S at 2.15 to 2.38 Å, where Si had 4 S at 2.10 to 2.14 Å, and lies 0.4 Å off the site, and one S atom has moved 1.2 Å off its site, and two S have formed a bond of 2.14 Å.", "The following capture's numbers are only for information, and aren't settled, since the carrier is loosely trapped, and in GaN such a one's emission came out 0.8 eV too low. At a charge of 0 the defect can capture an electron from the conduction-band bottom, which frees 2.22 eV. The atoms then move, by 1.9 amu^½ Å in mass-weighted distance, and give 0.32 eV to phonons, so the emission peaks at 1.90 eV. Of that relaxation, 0.16 eV is the correction for the cell's size, mostly for the ions' polarisation beyond it. The motion and its forces are only those within the cell. By the forces that set off that motion, the phonons' mean energy is 24 meV, and so the Huang–Rhys factor is 13. That makes the band 0.21 eV wide at half its height in the cold, and 0.32 eV at 300 K. The two states' parabolas cross 2.8 eV up, which is the classical barrier to capture without light. Any error in HSE06's gap passes into these energies.", "Much of the conduction-band bottom lies on La, whose 4f levels r²SCAN misplaces, so the defect's levels are less sure than usual.", "By this method a hole also traps itself in the perfect crystal, by perhaps 0.19 eV, so no more than the rest of its depth binds it to the defect.", "With the Fermi level less than 1.88 eV below the conduction-band bottom its energy is below zero, so it would form until it had pushed the Fermi level back.", "Only the nearest neighbours are listed, so longer bonds may be left out. HSE06 often makes so wide a gap too narrow, by a few tenths of an eV or, in the widest, by over 2 eV, so levels may lie further from one edge or both than is given, and one just inside the true gap may be missed. The edges' error also passes into the formation energies of charged states, and of those with a shallow or localised carrier."]}, "run_times": {"this_property": ["Our DFT code, r²SCAN single point (24 atoms, 36 k-points): 25 s on 4 vCPUs (AMD EPYC).", "Our DFT code, HSE06 single point with band energies (24 atoms, 36 k-points, bands at 2 k-points): 3.6 min on 32 vCPUs (AMD EPYC).", "Our DFT code, r²SCAN single point with band energies (24 atoms, 45 k-points, bands at 4 k-points): 33 s on 4 vCPUs (AMD EPYC).", "Our DFT code, r²SCAN DFPT Γ-point phonons, permittivity and Born charges with their ground state (24 atoms, 45 k-points, further k-points of its own for the field's response): 2.7 min on 16 vCPUs (AMD EPYC).", "pydefect, finite-size charge corrections, 13 runs: 1 to 5 s each on 4 vCPUs, summing to 28 s.", "Its runs, timed or not, include those on the perfect crystal, and any on an element, but not those behind its hull of competing phases."]}}